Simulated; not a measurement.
{"formula": "Rb3AsSe4", "space_group": "Pnma", "property": "phonon spectrum", "method": {"name": "harmonic phonons by finite displacements in r²SCAN+rVV10", "program": "The DFT code for the forces and phonopy 4.13 for the interpolation, with our own scripts for the force constants and sums", "known_error": "In our tests of r²SCAN on insulators without moments, the highest optical frequency at Γ, without any longitudinal shift, was typically 1.3% from the measured one (91 crystals) and the entropy at 298 K 1.2% (62), with nine in ten within about 6 and 4%, but one soft polar mode was 30% too low."}, "notes": ["The force constants are from frozen waves at 8 distinct wavevectors, on a superlattice that is at least 19 Å across.", "The LO–TO splitting is from Born charges and ε∞ found by perturbation theory with r²SCAN.", "The optical frequencies at Γ are without the shift of the longitudinal modes.", "The sums over the modes are given whether or not the crystal survives to each temperature, and leave out anharmonicity and thermal expansion.", "An instability between the calculated wavevectors could be missed, as could a weak one to a uniform strain.", "The Debye temperature is that of a Debye spectrum with the same mean frequency, and can lie far from the usual one, which rests on the sound waves.", "The dispersion's lines are in the reciprocal axes of the conventional cell, and run from Γ up to the wave that doubles the primitive cell. A point with * is interpolated, which is least sure for the lowest branches, and can make a real mode imaginary. At ζ = 0 the longitudinal modes have their shift for that direction. Only the lowest and the highest modes are listed, and … stands for the rest.", "Wavevectors q are in the reciprocal axes of the conventional cell.", "The remaining notes are on the crystal's structure and ground state.", "The gap in r²SCAN+rVV10 is typically 20 to 30% too narrow, by our tests."], "structure": {"cell": {"a": 9.631, "b": 11.319, "c": 9.927}, "sites": [["Rb", "4c", 0.1479, 0.25, 0.0902], ["Rb", "8d", 0.0505, 0.5423, 0.305], ["As", "4c", 0.2265, 0.25, 0.5254], ["Se", "4c", 0.0098, 0.25, 0.4185], ["Se", "4c", 0.1948, 0.25, 0.7568], ["Se", "8d", 0.1537, 0.5793, 0.9664]], "relaxed_in": "r²SCAN+rVV10", "starting_structure": "a calculated one from the Materials Project"}, "values": {"has_imaginary_modes": false, "highest_frequency_cm-1": 305, "optical_frequencies_at_gamma_cm-1": [30, 31, 32, 34, 34, 36, 36, 37, 38, 40, 42, 43, 44, 46, 46, 50, 51, 53, 54, 56, 57, 59, 59, 60, 61, 62, 67, 69, 69, 70, 71, 72, 72, 74, 74, 75, 77, 79, 80, 82, 83, 83, 83, 83, 85, 86, 87, 89, 90, 90, 91, 91, 99, 99, 99, 100, 101, 105, 111, 111, 113, 117, 117, 119, 120, 129, 131, 131, 132, 133, 134, 134, 135, 136, 136, 137, 139, 213, 213, 214, 215, 282, 284, 285, 287, 291, 292, 292, 293, 295, 296, 296, 301], "highest_longitudinal_frequency_at_gamma_cm-1": 305, "frequencies_at_zone_boundary_cm-1": {"q = (0, 1/2, 0)": [20, 20, 25, 25, 28, 28, 34, 34, 34, 34, 39, 39, 41, 41, 45, 45, 47, 47, 49, 49, 49, 49, 59, 59, 60, 60, 64, 64, 66, 66, 68, 68, 70, 70, 71, 71, 73, 73, 75, 75, 78, 78, 79, 79, 84, 84, 86, 86, 86, 86, 86, 86, 95, 95, 96, 96, 100, 100, 102, 102, 110, 110, 112, 112, 117, 117, 120, 120, 131, 131, 132, 132, 133, 133, 134, 134, 136, 136, 139, 139, 214, 214, 214, 214, 283, 283, 286, 286, 291, 291, 293, 293, 299, 299, 301, 301], "q = (0, 0, 1/2)": [20, 20, 23, 23, 33, 33, 34, 34, 36, 36, 38, 38, 40, 40, 47, 47, 47, 47, 51, 51, 55, 55, 55, 55, 61, 61, 63, 63, 64, 64, 66, 66, 71, 71, 71, 71, 78, 78, 79, 79, 81, 81, 81, 81, 83, 83, 85, 85, 86, 86, 88, 88, 89, 89, 93, 93, 100, 100, 100, 100, 110, 110, 110, 110, 118, 118, 118, 118, 131, 131, 133, 133, 133, 133, 135, 135, 137, 137, 138, 138, 213, 213, 215, 215, 282, 282, 286, 286, 292, 292, 295, 295, 295, 295, 304, 304], "q = (0, 1/2, 1/2)": [23, 23, 28, 28, 29, 29, 33, 33, 34, 34, 37, 37, 44, 44, 45, 45, 51, 51, 52, 52, 56, 56, 60, 60, 61, 61, 62, 62, 65, 65, 68, 68, 69, 69, 70, 70, 71, 71, 72, 72, 78, 78, 79, 79, 82, 82, 84, 84, 88, 88, 90, 90, 92, 92, 94, 94, 100, 100, 101, 101, 109, 109, 112, 112, 117, 117, 120, 120, 132, 132, 132, 132, 134, 134, 135, 135, 136, 136, 137, 137, 214, 214, 214, 214, 282, 282, 287, 287, 291, 291, 292, 292, 299, 299, 303, 303], "q = (1/2, 0, 0)": [23, 23, 24, 24, 31, 31, 35, 35, 38, 38, 41, 41, 42, 42, 46, 46, 47, 47, 49, 49, 55, 55, 57, 57, 61, 61, 61, 61, 62, 62, 66, 66, 70, 70, 72, 72, 74, 74, 75, 75, 78, 78, 82, 82, 82, 82, 83, 83, 88, 88, 89, 89, 93, 93, 96, 96, 99, 99, 101, 101, 111, 111, 116, 116, 117, 117, 117, 117, 129, 129, 133, 133, 133, 133, 134, 134, 137, 137, 139, 139, 213, 213, 215, 215, 284, 284, 287, 287, 292, 292, 293, 293, 296, 296, 301, 301], "q = (1/2, 1/2, 0)": [25, 25, 25, 25, 32, 32, 32, 32, 35, 35, 35, 35, 44, 44, 44, 44, 52, 52, 52, 52, 56, 56, 56, 56, 61, 61, 61, 61, 66, 66, 66, 66, 69, 69, 69, 69, 74, 74, 74, 74, 79, 79, 79, 79, 86, 86, 86, 86, 89, 89, 89, 89, 92, 92, 92, 92, 100, 100, 100, 100, 113, 113, 113, 113, 118, 118, 118, 118, 132, 132, 132, 132, 134, 134, 134, 134, 136, 136, 136, 136, 214, 214, 214, 214, 286, 286, 286, 286, 291, 291, 291, 291, 299, 299, 299, 299], "q = (1/2, 1/2, 1/2)": [27, 27, 27, 27, 34, 34, 34, 34, 38, 38, 38, 38, 42, 42, 42, 42, 53, 53, 53, 53, 58, 58, 58, 58, 64, 64, 64, 64, 66, 66, 66, 66, 69, 69, 69, 69, 73, 73, 73, 73, 79, 79, 79, 79, 83, 83, 83, 83, 88, 88, 88, 88, 90, 90, 90, 90, 100, 100, 100, 100, 113, 113, 113, 113, 117, 117, 117, 117, 132, 132, 132, 132, 134, 134, 134, 134, 137, 137, 137, 137, 214, 214, 214, 214, 283, 283, 283, 283, 292, 292, 292, 292, 301, 301, 301, 301], "q = (1/2, 0, 1/2)": [27, 27, 30, 30, 30, 30, 32, 32, 39, 39, 39, 39, 46, 46, 48, 48, 50, 50, 52, 52, 53, 53, 58, 58, 63, 63, 64, 64, 65, 65, 66, 66, 68, 68, 68, 68, 72, 72, 74, 74, 77, 77, 78, 78, 81, 81, 84, 84, 85, 85, 90, 90, 91, 91, 94, 94, 98, 98, 103, 103, 112, 112, 116, 116, 117, 117, 117, 117, 129, 129, 133, 133, 134, 134, 135, 135, 137, 137, 138, 138, 213, 213, 215, 215, 283, 283, 284, 284, 292, 292, 295, 295, 296, 296, 303, 303]}, "dispersion_cm-1": {"(ζ, 0, 0)": {"ζ = 0": [0, 0, 0, 30, 31, 32, 34, 34, 36, 36, 37, 38, 40, 42, 43, 44, 45, "…", 293, 295, 296, 301, 302], "ζ = 1/4*": [12, 15, 22, 27, 31, 32, 35, 36, 36, 38, 38, 39, 39, 43, 44, 45, "…", 293, 295, 296, 301, 302], "ζ = 1/2": [23, 23, 24, 24, 31, 31, 35, 35, 38, 38, 41, 41, 42, 42, 46, 46, 47, 47, 49, 49, 55, 55, 57, 57, 61, 61, 61, 61, 62, 62, "…", 287, 287, 292, 292, 293, 293, 296, 296, 301, 301]}, "(0, ζ, 0)": {"ζ = 0": [0, 0, 0, 30, 31, 32, 34, 34, 36, 36, 37, 40, 40, 42, 43, 44, 45, "…", 295, 296, 296, 301, 304], "ζ = 1/4*": [11, 13, 19, 27, 28, 33, 34, 34, 34, 35, 35, 40, 40, 44, 45, "…", 294, 297, 299, 300, 303], "ζ = 1/2": [20, 20, 25, 25, 28, 28, 34, 34, 34, 34, 39, 39, 41, 41, 45, 45, 47, 47, 49, 49, 49, 49, 59, 59, 60, 60, 64, 64, 66, 66, "…", 286, 286, 291, 291, 293, 293, 299, 299, 301, 301]}, "(0, 0, ζ)": {"ζ = 0": [0, 0, 0, 30, 31, 32, 34, 34, 36, 36, 37, 38, 40, 42, 43, 44, 45, "…", 295, 296, 296, 301, 305], "ζ = 1/4*": [11, 12, 21, 28, 31, 32, 33, 35, 35, 35, 36, 39, 39, 43, 45, "…", 295, 296, 296, 302, 305], "ζ = 1/2": [20, 20, 23, 23, 33, 33, 34, 34, 36, 36, 38, 38, 40, 40, 47, 47, 47, 47, 51, 51, 55, 55, 55, 55, 61, 61, 63, 63, 64, 64, "…", 286, 286, 292, 292, 295, 295, 295, 295, 304, 304]}}, "density_of_states": {"bin_width_cm-1": 20, "percent_of_modes": [1, 11, 14, 19, 15, 11, 13, 0, 0, 0, 4, 0, 0, 0, 11, 2]}, "mean_frequency_cm-1": 112, "mean_frequency_by_element_cm-1": {"Rb": 70, "As": 216, "Se": 117}, "debye_temperature_of_the_mean_frequency_K": 214, "widest_gap_cm-1": 72, "branch_groups": [{"branches": 68, "range_cm-1": [0, 120], "kinetic_energy_percent": {"Rb": 52, "Se": 44}}, {"branches": 12, "range_cm-1": [129, 141], "kinetic_energy_percent": {"Se": 83, "As": 11}}, {"branches": 4, "range_cm-1": [213, 215], "kinetic_energy_percent": {"Se": 99}}, {"branches": 12, "range_cm-1": [282, 305], "kinetic_energy_percent": {"As": 64, "Se": 36}}], "zero_point_energy_meV_per_atom": 20.8, "vibrational_free_energy_meV_per_atom": {"50 K": 19, "100 K": 10, "200 K": -21, "298 K": -64, "600 K": -239, "1000 K": -530}, "vibrational_entropy_J_per_K_mol_atoms": {"50 K": 10.2, "100 K": 21.9, "200 K": 37.0, "298 K": 46.4, "600 K": 63.5, "1000 K": 76.2}, "isochoric_heat_capacity_J_per_K_mol_atoms": {"50 K": 13.7, "100 K": 19.7, "200 K": 23.2, "298 K": 24.1, "600 K": 24.7, "1000 K": 24.9}, "isochoric_specific_heat_at_298_K_J_per_g_K": 0.298, "mean_on_site_force_constant_N_per_m": {"Rb": 28, "As": 253, "Se": 89}, "rms_displacement_along_one_axis_at_298_K_Å": {"Rb": 0.179, "As": 0.129, "Se": 0.158}, "rms_displacement_along_one_axis_at_0_K_Å": {"Rb": 0.058, "As": 0.043, "Se": 0.053}, "rms_displacement_by_axis_at_298_K_Å": {"Rb": {"a": 0.177, "b": 0.187, "c": 0.172}, "As": {"a": 0.129, "b": 0.131, "c": 0.127}, "Se": {"a": 0.16, "b": 0.158, "c": 0.156}}}, "ground_state": {"method": "r²SCAN+rVV10", "program": "dft", "energy_above_hull_meV_per_atom": 0, "magnetic_order": "none"}, "notes_on_the_results": {"notes": ["The zone's boundary is listed only where a wave doubles the cell. The softest mode there has 52% of its kinetic energy on Se, 38% on Rb and 10% on As, and moves the atoms mostly along c."]}, "run_times": {"this_property": ["r²SCAN+rVV10 single point, 119 runs: from 19 s (32 atoms, 32 k-points) to 3.1 min (64 atoms, 16 k-points) on 16 vCPUs, summing to 2.6 h.", "r²SCAN DFPT permittivity and Born charges with their ground state (32 atoms, 3×3×3 k-mesh, further k-points of its own for the field's response): 3.6 min on 16 vCPUs (Intel Xeon).", "phonopy, phonon spectrum and thermal properties from given force constants (32 atoms): 9 s on 4 vCPUs (Intel Xeon).", "phonopy, phonon density of states from given force constants (32 atoms): 2 s on 4 vCPUs (Intel Xeon).", "phonopy, phonon dispersion from given force constants (32 atoms): 2 s on 4 vCPUs (Intel Xeon).", "Together these used 43 vCPU-hours."]}}